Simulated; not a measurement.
{"series": "Responses to fields and strains: Hf0.5Zr0.5O2 with 2 Sc on cation sites and 2 X on anion sites, in a cell of 32 formula units, stress-free", "what_changes": "the element X", "about": "These values are gathered from the members' own records, and the series may have further members that aren't given here. A pair of members is compared in the methods that have both. The methods disagree on it if two put it in opposite orders, each by more than any stated margin, and it's otherwise too close to tell if one is within that margin. Signs are counted likewise. A percentage is null where the mean size is within the margin. Agreement between methods doesn't show that they're right.", "quantities": [{"quantity": "the polar phase's mean static permittivity", "methods_and_checks": ["DFT, for one domain at 0 K, from structures that the learned potential PET-MAD proposed. Each functional has its own relaxations. Against measurements, the static permittivity of stress-free cells in r²SCAN+rVV10 had errors of −31 to +145% (8 values) in HfO2 and its alloys and −11 to +27% (6 values) in ZrO2 and its alloys."], "members": [{"member": "F", "r²SCAN+rVV10": 22.2, "r²SCAN": 23.0, "PBEsol": 23.6, "LDA": 22.1, "HSE06": 22.1}, {"member": "Cl", "r²SCAN+rVV10": 23.5, "r²SCAN": 24.5, "PBEsol": 24.9, "LDA": 23.2, "HSE06": 23.8}, {"member": "H", "r²SCAN+rVV10": 22.5, "r²SCAN": 23.1, "PBEsol": 23.7, "LDA": 22.3, "HSE06": 22.2}], "agreement": {"margin": 0.2, "all methods": {"on_each_member's_sign": {"agree": 3, "disagree": 0}, "on_each_pair's_order": {"agree": 2, "disagree": 0, "too_close_to_tell": 1}}, "r²SCAN against r²SCAN+rVV10": {"on_each_member's_sign": {"agree": 3, "disagree": 0}, "on_each_pair's_order": {"agree": 2, "disagree": 0, "too_close_to_tell": 1}, "mean_difference": 0.8, "mean_absolute_difference_as_percent_of_the_mean_size": 3.5, "mean_absolute_difference_in_changes_between_members_as_percent_of_their_mean_size": 30.8}, "PBEsol against r²SCAN+rVV10": {"on_each_member's_sign": {"agree": 3, "disagree": 0}, "on_each_pair's_order": {"agree": 2, "disagree": 0, "too_close_to_tell": 1}, "mean_difference": 1.33, "mean_absolute_difference_as_percent_of_the_mean_size": 5.9, "mean_absolute_difference_in_changes_between_members_as_percent_of_their_mean_size": 15.4}, "LDA against r²SCAN+rVV10": {"on_each_member's_sign": {"agree": 3, "disagree": 0}, "on_each_pair's_order": {"agree": 2, "disagree": 0, "too_close_to_tell": 1}, "mean_difference": -0.2, "mean_absolute_difference_as_percent_of_the_mean_size": 0.9, "mean_absolute_difference_in_changes_between_members_as_percent_of_their_mean_size": 15.4}, "HSE06 against r²SCAN+rVV10": {"on_each_member's_sign": {"agree": 3, "disagree": 0}, "on_each_pair's_order": {"agree": 2, "disagree": 0, "too_close_to_tell": 1}, "mean_difference": -0.0333, "mean_absolute_difference_as_percent_of_the_mean_size": 1.0, "mean_absolute_difference_in_changes_between_members_as_percent_of_their_mean_size": 46.2}}}, {"quantity": "the polar phase's e33, in C/m²", "methods_and_checks": ["DFT, for one domain at 0 K, from structures that the learned potential PET-MAD proposed. Each functional has its own relaxations. Signs are for an axis along the polarisation, as counted from the fluorite structure. This quantity wasn't checked against measurements in HfO2 or ZrO2."], "members": [{"member": "F", "r²SCAN+rVV10": -1.39, "r²SCAN": -1.26, "PBEsol": -1.32, "LDA": -1.49, "HSE06": -1.24}, {"member": "Cl", "r²SCAN+rVV10": -1.69, "r²SCAN": -1.64, "PBEsol": -1.61, "LDA": -1.73, "HSE06": -1.78}, {"member": "H", "r²SCAN+rVV10": -1.35, "r²SCAN": -1.2, "PBEsol": -1.29, "LDA": -1.47, "HSE06": -1.18}], "agreement": {"margin": 0.015, "all methods": {"on_each_member's_sign": {"agree": 3, "disagree": 0}, "on_each_pair's_order": {"agree": 3, "disagree": 0}}, "r²SCAN against r²SCAN+rVV10": {"on_each_member's_sign": {"agree": 3, "disagree": 0}, "on_each_pair's_order": {"agree": 3, "disagree": 0}, "mean_difference": 0.11, "mean_absolute_difference_as_percent_of_the_mean_size": 7.4, "mean_absolute_difference_in_changes_between_members_as_percent_of_their_mean_size": 29.4}, "PBEsol against r²SCAN+rVV10": {"on_each_member's_sign": {"agree": 3, "disagree": 0}, "on_each_pair's_order": {"agree": 3, "disagree": 0}, "mean_difference": 0.07, "mean_absolute_difference_as_percent_of_the_mean_size": 4.7, "mean_absolute_difference_in_changes_between_members_as_percent_of_their_mean_size": 5.9}, "LDA against r²SCAN+rVV10": {"on_each_member's_sign": {"agree": 3, "disagree": 0}, "on_each_pair's_order": {"agree": 3, "disagree": 0}, "mean_difference": -0.0867, "mean_absolute_difference_as_percent_of_the_mean_size": 5.9, "mean_absolute_difference_in_changes_between_members_as_percent_of_their_mean_size": 23.5}, "HSE06 against r²SCAN+rVV10": {"on_each_member's_sign": {"agree": 3, "disagree": 0}, "on_each_pair's_order": {"agree": 3, "disagree": 0}, "mean_difference": 0.0767, "mean_absolute_difference_as_percent_of_the_mean_size": 9.3, "mean_absolute_difference_in_changes_between_members_as_percent_of_their_mean_size": 76.5}}}, {"quantity": "the polar phase's d33 with its plane clamped, in pm/V", "methods_and_checks": ["DFT, for one domain at 0 K, from structures that the learned potential PET-MAD proposed. Each functional has its own relaxations. Signs are for an axis along the polarisation, as counted from the fluorite structure. This quantity wasn't checked against measurements in HfO2 or ZrO2."], "members": [{"member": "F", "r²SCAN+rVV10": -3.6, "r²SCAN": -3.22, "PBEsol": -3.55, "LDA": -3.85, "HSE06": -3.11}, {"member": "Cl", "r²SCAN+rVV10": -4.72, "r²SCAN": -4.57, "PBEsol": -4.68, "LDA": -4.85, "HSE06": -4.89}, {"member": "H", "r²SCAN+rVV10": -3.48, "r²SCAN": -3.07, "PBEsol": -3.47, "LDA": -3.8, "HSE06": -2.94}], "agreement": {"margin": 0.05, "all methods": {"on_each_member's_sign": {"agree": 3, "disagree": 0}, "on_each_pair's_order": {"agree": 2, "disagree": 0, "too_close_to_tell": 1}}, "r²SCAN against r²SCAN+rVV10": {"on_each_member's_sign": {"agree": 3, "disagree": 0}, "on_each_pair's_order": {"agree": 3, "disagree": 0}, "mean_difference": 0.313, "mean_absolute_difference_as_percent_of_the_mean_size": 8.0, "mean_absolute_difference_in_changes_between_members_as_percent_of_their_mean_size": 21.0}, "PBEsol against r²SCAN+rVV10": {"on_each_member's_sign": {"agree": 3, "disagree": 0}, "on_each_pair's_order": {"agree": 3, "disagree": 0}, "mean_difference": 0.0333, "mean_absolute_difference_as_percent_of_the_mean_size": 0.8, "mean_absolute_difference_in_changes_between_members_as_percent_of_their_mean_size": 3.2}, "LDA against r²SCAN+rVV10": {"on_each_member's_sign": {"agree": 3, "disagree": 0}, "on_each_pair's_order": {"agree": 2, "disagree": 0, "too_close_to_tell": 1}, "mean_difference": -0.233, "mean_absolute_difference_as_percent_of_the_mean_size": 5.9, "mean_absolute_difference_in_changes_between_members_as_percent_of_their_mean_size": 15.3}, "HSE06 against r²SCAN+rVV10": {"on_each_member's_sign": {"agree": 3, "disagree": 0}, "on_each_pair's_order": {"agree": 3, "disagree": 0}, "mean_difference": 0.287, "mean_absolute_difference_as_percent_of_the_mean_size": 10.2, "mean_absolute_difference_in_changes_between_members_as_percent_of_their_mean_size": 57.3}}}, {"quantity": "the tetragonal phase's mean static permittivity", "methods_and_checks": ["DFT, for one domain at 0 K, from structures that the learned potential PET-MAD proposed. Each functional has its own relaxations. Against measurements, the static permittivity of stress-free cells in r²SCAN+rVV10 had errors of −31 to +145% (8 values) in HfO2 and its alloys and −11 to +27% (6 values) in ZrO2 and its alloys."], "members": [{"member": "F", "note": "Its own record lists a doubt. In r²SCAN+rVV10 the tetragonal cell would deform if it were wholly free, so its permittivity is only that of a held cell. The other methods weren't tested for that.", "PBEsol": 61.0, "LDA": 47.3, "HSE06": 61.5}, {"member": "Cl", "note": "In every method the tetragonal cell has distorted with the cell's own period, and only 33 to 43% of the Hf and Zr that could have eight bonds keep them. That can halve its permittivity.", "r²SCAN+rVV10": 30.5, "r²SCAN": 32.5, "PBEsol": 31.9, "LDA": 30.6, "HSE06": 30.6}, {"member": "H", "r²SCAN+rVV10": 54.5, "r²SCAN": 62.7, "PBEsol": 57.7, "LDA": 43.2, "HSE06": 55.9}]}, {"quantity": "the monoclinic phase's mean static permittivity", "methods_and_checks": ["DFT, for one domain at 0 K, from structures that the learned potential PET-MAD proposed. Each functional has its own relaxations. Against measurements, the static permittivity of stress-free cells in r²SCAN+rVV10 had errors of −31 to +145% (8 values) in HfO2 and its alloys and −11 to +27% (6 values) in ZrO2 and its alloys."], "members": [{"member": "F", "r²SCAN+rVV10": 18.0, "r²SCAN": 18.4, "PBEsol": 19.0, "LDA": 18.0, "HSE06": 17.7}, {"member": "Cl", "r²SCAN+rVV10": 19.1, "r²SCAN": 19.6, "PBEsol": 20.1, "LDA": 19.0, "HSE06": 18.7}, {"member": "H", "r²SCAN+rVV10": 18.0, "r²SCAN": 18.3, "PBEsol": 18.8, "LDA": 17.9, "HSE06": 17.6}], "agreement": {"margin": 0.2, "all methods": {"on_each_member's_sign": {"agree": 3, "disagree": 0}, "on_each_pair's_order": {"agree": 2, "disagree": 0, "too_close_to_tell": 1}}, "r²SCAN against r²SCAN+rVV10": {"on_each_member's_sign": {"agree": 3, "disagree": 0}, "on_each_pair's_order": {"agree": 2, "disagree": 0, "too_close_to_tell": 1}, "mean_difference": 0.4, "mean_absolute_difference_as_percent_of_the_mean_size": 2.2, "mean_absolute_difference_in_changes_between_members_as_percent_of_their_mean_size": 18.2}, "PBEsol against r²SCAN+rVV10": {"on_each_member's_sign": {"agree": 3, "disagree": 0}, "on_each_pair's_order": {"agree": 2, "disagree": 0, "too_close_to_tell": 1}, "mean_difference": 0.933, "mean_absolute_difference_as_percent_of_the_mean_size": 5.1, "mean_absolute_difference_in_changes_between_members_as_percent_of_their_mean_size": 18.2}, "LDA against r²SCAN+rVV10": {"on_each_member's_sign": {"agree": 3, "disagree": 0}, "on_each_pair's_order": {"agree": 2, "disagree": 0, "too_close_to_tell": 1}, "mean_difference": -0.0667, "mean_absolute_difference_as_percent_of_the_mean_size": 0.4, "mean_absolute_difference_in_changes_between_members_as_percent_of_their_mean_size": 9.1}, "HSE06 against r²SCAN+rVV10": {"on_each_member's_sign": {"agree": 3, "disagree": 0}, "on_each_pair's_order": {"agree": 2, "disagree": 0, "too_close_to_tell": 1}, "mean_difference": -0.367, "mean_absolute_difference_as_percent_of_the_mean_size": 2.0, "mean_absolute_difference_in_changes_between_members_as_percent_of_their_mean_size": 9.1}}}]}